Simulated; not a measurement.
{"formula": "MnGa2MoO8", "space_group": "Cmmm", "property": "altermagnetism and spin splitting", "method": {"name": "r²SCAN+U (U = 1.7 eV on Mn and 2.7 eV on Mo)", "program": "dft", "known_error": "Its classing of a given order agreed with a second analysis for all 137 antiferromagnets in our tests, so it is as sure as the calculated order and structure."}, "notes": ["In the calculated order, spins are opposed in half of the Mn–Mn pairs at 4.58 Å and in all at 5.84 Å. The real crystal's pattern can be another.", "The remaining notes are on the crystal's structure and ground state.", "In our tests on oxides, the gap in r²SCAN with a U missed measured ones by 0.5 eV on average, and was about as often too wide as too narrow.", "r²SCAN+U can choose the wrong magnetic order, or give one to a crystal that really has none."], "structure": {"cell": {"a": 6.314, "b": 6.623, "c": 5.837}, "sites": [["Mn", "2a", 0, 0, 0], ["Ga", "4l", 0, 0.5, 0.2426], ["Mo", "2d", 0, 0, 0.5], ["O", "4g", 0.2971, 0, 0], ["O", "4h", 0.3037, 0, 0.5], ["O", "8n", 0, 0.1879, 0.2527]], "relaxed_in": "r²SCAN+U (U = 1.7 eV on Mn and 2.7 eV on Mo)", "starting_structure": "a calculated one from the Alexandria database"}, "values": {"is_altermagnet": false, "largest_spin_moment_within_a_sphere_μB": 2.58}, "ground_state": {"method": "r²SCAN+U", "program": "dft", "energy_above_hull_meV_per_atom": 58, "magnetic_order": "antiferromagnetic"}, "notes_on_the_results": {"notes": ["It isn't an altermagnet, since a translation takes one spin's atoms to the other's, which makes the two spins' bands the same at every k-point. None of the orders that were searched is one."]}}